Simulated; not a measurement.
{"formula": "La3BiS6", "space_group": "R-3", "property": "infrared spectrum", "method": {"name": "r²SCAN+rVV10, from the harmonic vibrations at Γ and the Born charges, with the response to a field in r²SCAN", "program": "dft", "known_error": "In our tests of r²SCAN on 200 measured infrared and Raman lines of 41 crystals, half of the frequencies were within 1.6% and nine in ten within 7%, soft ones worst, but no intensity was compared with a measurement."}, "notes": ["By symmetry, the optical modes are 9Ag + 9Eg, seen in Raman spectra alone; and 10Au + 10Eu, seen in infrared spectra alone.", "Only a few kinds of bond are examined in naming a mode's motion, so it may also stretch others.", "The lines are at their harmonic, transverse frequencies. Stability away from Γ wasn't calculated. Intensities are areas, averaged over directions and for a mole of the formula as it's written. A relative one has the largest as 100, and is null where symmetry forbids the line. Brackets give the direction of the field that is absorbed. Only the main shares of the kinetic energy are given.", "The values leave out spin–orbit coupling.", "The remaining notes are on the crystal's structure and ground state.", "Without spin–orbit coupling, the gap in r²SCAN+rVV10 of a compound of Pb, Bi or Po can be far wider than the real one, as it is in PbTe and Bi₂Te₃.", "With spin–orbit coupling a gap in r²SCAN+rVV10 is usually too narrow, so it needn't be nearer the real one than the gap without."], "values": {"infrared_active_lines": 20, "strongest_line_cm-1": 214, "its_intensity_km_per_mol": 1983, "total_intensity_km_per_mol": 6180, "highest_polar_longitudinal_frequency_cm-1": 316, "lines": [{"frequency_cm-1": 43, "symmetry": "Eu (⊥ c)", "relative_intensity": 0, "raman_active": false, "kinetic_energy": "La 45%, Bi 32%, S 23%"}, {"frequency_cm-1": 48, "symmetry": "Au (∥ c)", "relative_intensity": 0, "raman_active": false, "kinetic_energy": "Bi 41%, La 39%, S 20%"}, {"frequency_cm-1": 61, "symmetry": "Eu (⊥ c)", "relative_intensity": 0, "raman_active": false, "kinetic_energy": "Bi 46%, La 41%"}, {"frequency_cm-1": 73, "symmetry": "Ag", "relative_intensity": null, "raman_active": true, "kinetic_energy": "La 87%"}, {"frequency_cm-1": 75, "symmetry": "Au (∥ c)", "relative_intensity": 0, "raman_active": false, "kinetic_energy": "La 56%, Bi 38%"}, {"frequency_cm-1": 80, "symmetry": "Eg", "relative_intensity": null, "raman_active": true, "kinetic_energy": "La 86%"}, {"frequency_cm-1": 83, "symmetry": "Au (∥ c)", "relative_intensity": 0, "raman_active": false, "kinetic_energy": "Bi 54%, La 37%"}, {"frequency_cm-1": 85, "symmetry": "Ag", "relative_intensity": null, "raman_active": true, "kinetic_energy": "La 88%"}, {"frequency_cm-1": 100, "symmetry": "Eu (⊥ c)", "relative_intensity": 3, "raman_active": false, "kinetic_energy": "Bi 60%, La 27%"}, {"frequency_cm-1": 103, "symmetry": "Eg", "relative_intensity": null, "raman_active": true, "kinetic_energy": "La 83%, S 17%"}, {"frequency_cm-1": 117, "symmetry": "Ag", "relative_intensity": null, "raman_active": true, "kinetic_energy": "La 75%, S 25%"}, {"frequency_cm-1": 128, "symmetry": "Au (∥ c)", "relative_intensity": 0, "raman_active": false, "kinetic_energy": "S 60%, Bi 23%, La 16%", "motion": "stretches Bi–S"}, {"frequency_cm-1": 129, "symmetry": "Eu (⊥ c)", "relative_intensity": 14, "raman_active": false, "kinetic_energy": "La 46%, S 34%, Bi 20%"}, {"frequency_cm-1": 136, "symmetry": "Eg", "relative_intensity": null, "raman_active": true, "kinetic_energy": "La 74%, S 26%"}, {"frequency_cm-1": 137, "symmetry": "Eu (⊥ c)", "relative_intensity": 4, "raman_active": false, "kinetic_energy": "S 55%, La 35%"}, {"frequency_cm-1": 148, "symmetry": "Eg", "relative_intensity": null, "raman_active": true, "kinetic_energy": "S 69%, La 31%"}, {"frequency_cm-1": 149, "symmetry": "Au (∥ c)", "relative_intensity": 16, "raman_active": false, "kinetic_energy": "S 55%, La 45%"}, {"frequency_cm-1": 164, "symmetry": "Eu (⊥ c)", "relative_intensity": 70, "raman_active": false, "kinetic_energy": "S 74%, La 25%", "motion": "stretches La–S"}, {"frequency_cm-1": 164, "symmetry": "Ag", "relative_intensity": null, "raman_active": true, "kinetic_energy": "S 81%, La 19%", "motion": "stretches La–S"}, {"frequency_cm-1": 165, "symmetry": "Au (∥ c)", "relative_intensity": 15, "raman_active": false, "kinetic_energy": "S 61%, La 24%", "motion": "stretches Bi–S"}, {"frequency_cm-1": 181, "symmetry": "Eu (⊥ c)", "relative_intensity": 14, "raman_active": false, "kinetic_energy": "S 94%"}, {"frequency_cm-1": 183, "symmetry": "Eg", "relative_intensity": null, "raman_active": true, "kinetic_energy": "S 93%", "motion": "stretches La–S"}, {"frequency_cm-1": 185, "symmetry": "Ag", "relative_intensity": null, "raman_active": true, "kinetic_energy": "S 91%", "motion": "stretches La–S"}, {"frequency_cm-1": 191, "symmetry": "Au (∥ c)", "relative_intensity": 9, "raman_active": false, "kinetic_energy": "S 90%", "motion": "stretches La–S"}, {"frequency_cm-1": 205, "symmetry": "Eg", "relative_intensity": null, "raman_active": true, "kinetic_energy": "S 92%", "motion": "stretches La–S"}, {"frequency_cm-1": 207, "symmetry": "Ag", "relative_intensity": null, "raman_active": true, "kinetic_energy": "S 90%", "motion": "stretches La–S"}, {"frequency_cm-1": 208, "symmetry": "Au (∥ c)", "relative_intensity": 15, "raman_active": false, "kinetic_energy": "S 89%", "motion": "stretches La–S"}, {"frequency_cm-1": 214, "symmetry": "Eu (⊥ c)", "relative_intensity": 100, "raman_active": false, "kinetic_energy": "S 83%", "motion": "stretches La–S"}, {"frequency_cm-1": 222, "symmetry": "Ag", "relative_intensity": null, "raman_active": true, "kinetic_energy": "S 95%", "motion": "stretches La–S"}, {"frequency_cm-1": 231, "symmetry": "Eu (⊥ c)", "relative_intensity": 2, "raman_active": false, "kinetic_energy": "S 91%", "motion": "stretches La–S"}, {"frequency_cm-1": 231, "symmetry": "Au (∥ c)", "relative_intensity": 26, "raman_active": false, "kinetic_energy": "S 88%", "motion": "stretches La–S"}, {"frequency_cm-1": 245, "symmetry": "Eg", "relative_intensity": null, "raman_active": true, "kinetic_energy": "S 92%", "motion": "stretches La–S"}, {"frequency_cm-1": 258, "symmetry": "Au (∥ c)", "relative_intensity": 11, "raman_active": false, "kinetic_energy": "S 98%", "motion": "stretches La–S"}, {"frequency_cm-1": 269, "symmetry": "Eg", "relative_intensity": null, "raman_active": true, "kinetic_energy": "S 98%", "motion": "stretches La–S and Bi–S"}, {"frequency_cm-1": 282, "symmetry": "Eu (⊥ c)", "relative_intensity": 9, "raman_active": false, "kinetic_energy": "S 97%", "motion": "stretches La–S"}, {"frequency_cm-1": 290, "symmetry": "Ag", "relative_intensity": null, "raman_active": true, "kinetic_energy": "S 97%", "motion": "stretches La–S and Bi–S"}, {"frequency_cm-1": 297, "symmetry": "Eg", "relative_intensity": null, "raman_active": true, "kinetic_energy": "S 98%", "motion": "stretches La–S"}, {"frequency_cm-1": 310, "symmetry": "Ag", "relative_intensity": null, "raman_active": true, "kinetic_energy": "S 98%", "motion": "stretches Bi–S and La–S"}]}, "structure": {"cell": {"a": 11.995, "c": 14.15}, "sites": [["La", "18f", 0.0471, 0.2689, 0.2036], ["Bi", "3a", 0, 0, 0], ["Bi", "3b", 0, 0, 0.5], ["S", "18f", 0.0222, 0.2124, 0.4009], ["S", "18f", 0.031, 0.1912, 0.876]], "relaxed_in": "r²SCAN+rVV10", "starting_structure": "a calculated one from the Alexandria database"}, "ground_state": {"method": "r²SCAN+rVV10", "program": "dft", "energy_above_hull_meV_per_atom": 78, "magnetic_order": "none"}, "notes_on_the_results": {"notes": ["The Born charges, as means over directions and each element's atoms, are 4.03 for La, 4.94 for Bi and −2.84 for S. A line's dipole needn't follow from the mean Born charges, since their principal values run from 3.11 to 6.17 for Bi and from −4.02 to −1.73 for S."]}, "run_times": {"this_property": ["r²SCAN+rVV10 finite-difference Γ-point phonons with their ground state (20 atoms, 32 k-points): 3.0 min on 16 vCPUs (AMD EPYC).", "r²SCAN DFPT permittivity and Born charges with their ground state (20 atoms, 32 k-points, further k-points of its own for the field's response): 34 s on 16 vCPUs (AMD EPYC).", "Together these used 57 vCPU-minutes."]}}